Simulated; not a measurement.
{"formula": "BaO", "space_group": "Fm-3m", "property": "the electronic and static permittivities, Born charges and optical vibrations at Γ", "method": {"name": "the dielectric response, starting from the crystal as relaxed in r²SCAN+rVV10", "program": "our DFT code", "run_in": "r²SCAN+rVV10", "as_run": ["Our DFT code calculated the response to a field by perturbation theory in r²SCAN, and the vibrations at Γ from displacements in r²SCAN+rVV10, for the relaxed crystal."], "by_quantity": ["birefringence: r²SCAN, of the electrons alone, at long wavelengths; in size", "electronic permittivity: r²SCAN", "refractive index: r²SCAN, of the electrons alone, at long wavelengths"], "in_general": "Perturbation theory gives the electronic permittivity and, except in most magnets, the Born charges. Where it can't take the ground state's functional, another stands in. Harmonic vibrations give the ions' part. Against measurements, r²SCAN's electronic permittivity was typically 5% off (HSE06's 2%), at worst 31% high or 66% low, and the top frequency 3%. Across 120 crystals, r²SCAN's static permittivity was typically 4% off below 20, and 21% above. Our DFT code gives the electrons' response and force constants. A repeat uses VASP. Our own scripts take slopes where runs give only forces or Berry phases, impose symmetry and sum rules, find the modes, and apply Gonze and Lee's formulas."}, "notes": ["Our DFT code calculated the response to a field by perturbation theory in r²SCAN, and the vibrations at Γ from displacements in r²SCAN+rVV10, for the relaxed crystal."], "values": {"electronic_permittivity": "3.89 (in r²SCAN)", "static_permittivity": 51.1, "refractive_index": "1.973 (in r²SCAN)", "birefringence": "0 (in r²SCAN)", "lowest_optical_vibration_at_Γ_in_cm⁻¹": 113, "highest_vibration_at_Γ_without_the_longitudinal_shift_in_cm⁻¹": 113, "highest_vibration_at_Γ_with_the_longitudinal_shift_in_cm⁻¹": 411}, "structure": {"cell": {"a": 5.518}, "sites": [["Ba", "4a", 0, 0, 0], ["O", "4b", 0.5, 0.5, 0.5]], "relaxed_in": "r²SCAN+rVV10", "starting_structure": "a measured one from the Crystallography Open Database"}, "notes_on_the_results": {"notes": ["Electronic permittivity ε∞, with the ions held: 3.89. Well below the gap and above the vibrations, the mean gives a refractive index of 1.973.", "Born charges in e, as means over directions: Ba +2.72, O −2.72.", "Static permittivity, with the ions free and the cell held: 51.1. The ions' part comes from the vibration at 113 cm⁻¹, whose kinetic energy is 90% O and 10% Ba.", "Optical vibrations at Γ, without the longitudinal shift, in cm⁻¹: 113* (×3). Those marked * are infrared-active. With the field that a long polar wave brings, the highest frequency in any direction is 411 cm⁻¹."]}, "run_times": {"this_calculation": ["Our DFT code, r²SCAN+rVV10 finite-difference Γ-point phonons with their ground state (2 atoms, 7×7×7 k-mesh): 10 s on 4 vCPUs (Intel Xeon).", "Our DFT code, r²SCAN DFPT permittivity and Born charges with their ground state (2 atoms, 7×7×7 k-mesh): 3 s on 4 vCPUs (Intel Xeon).", "Together these used 52 vCPU-seconds."]}}